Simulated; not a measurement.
{"formula": "Ba3WO6", "space_group": "R-3", "property": "elastic stiffness", "method": {"name": "r²SCAN, from the stresses under strains of about 1% with the atoms relaxed, at 0 K", "program": "dft", "known_error": "In our tests of r²SCAN on semiconductors and insulators without moments, the bulk modulus was typically 6% from the measured one (167 crystals), and the shear modulus 4%, mostly too high (57)."}, "notes": ["The constants are the independent ones, in Voigt's notation, with x along a and y in the plane of a and b.", "The first three moduli are a polycrystal's, as Hill's means of Reuss's and Voigt's bounds, and they give the sound speeds and the Debye temperature. The hydrostatic bulk modulus is a single crystal's, in the limit of zero pressure. The minimum conductivity is Cahill's estimate of what vibrations alone would carry in the same solid fully disordered, at high temperature, and isn't the crystal's.", "An elastically stable crystal can still have unstable vibrations.", "The values leave out spin–orbit coupling.", "The remaining notes are on the crystal's structure and ground state.", "In a wide-gap oxide of Ti, V, Nb, Ta, Mo or W, the gap in r²SCAN is typically 0 to 15% below the measured edge of absorption, by our tests."], "values": {"bulk_modulus_GPa": 87.8, "shear_modulus_GPa": 22.4, "young_modulus_GPa": 61.9, "poisson_ratio": 0.38, "elastically_stable": true, "elastic_constants_GPa": {"C11": 129, "C12": 66.3, "C13": 71.5, "C33": 115, "C44": 17.2, "C14": -1.6, "C15": 6.4}, "density_g_per_cm3": 6.22, "hydrostatic_bulk_modulus_GPa": 87.7, "bulk_modulus_bounds_GPa": [87.7, 87.9], "shear_modulus_bounds_GPa": [20.8, 24.0], "universal_anisotropy_index": 0.77, "bulk_over_shear_modulus": 3.92, "young_moduli_along_x_y_z_GPa": [74.4, 74.4, 62.3], "linear_compressibilities_along_x_y_z_per_TPa": [3.56, 3.56, 4.28], "longitudinal_sound_speed_km_per_s": 4.35, "transverse_sound_speed_km_per_s": 1.9, "mean_sound_speed_km_per_s": 2.14, "debye_temperature_K": 241, "minimum_lattice_thermal_conductivity_W_per_m_K": 0.65}, "structure": {"cell": {"a": 10.314, "c": 12.033}, "sites": [["Ba", "18f", 0.0392, 0.269, 0.2076], ["W", "3a", 0, 0, 0], ["W", "3b", 0, 0, 0.5], ["O", "18f", 0.0245, 0.1633, 0.9059], ["O", "18f", 0.0229, 0.1674, 0.4105]], "relaxed_in": "r²SCAN", "starting_structure": "a calculated one from the Alexandria database"}, "ground_state": {"method": "r²SCAN", "program": "dft", "energy_above_hull_meV_per_atom": 66, "magnetic_order": "none"}, "notes_on_the_results": {"notes": ["The remaining notes are on the crystal's structure and ground state.", "The crystal lies 66 meV per atom above another structure of this formula, one built by analogy with a form of Sr₃WO₆, in space group P1."]}, "run_times": {"this_property": ["r²SCAN relaxation in a fixed cell for the elastic constants, 5 runs (20 atoms, 54 k-points): from 9 s (1 step) to 23 s (4 steps) on 16 vCPUs (AMD EPYC), summing to 87 s."]}}